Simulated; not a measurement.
{"formula": "YBi2TaO8", "space_group": "Cmmm", "property": "lattice thermal conductivity", "of": {"temperature_K": 300}, "method": {"name": "harmonic phonons by finite displacements in r²SCAN", "program": "Our DFT code for the forces and phonopy 4.13 for the interpolation, with our own scripts for the force constants and sums", "known_error": "In our tests of r²SCAN, 11 of 136 crystals with a measured structure had an imaginary mode, and in 7 crystals whose lowest mode was at 20i to 73i cm⁻¹, VASP's lay within 9 cm⁻¹ of it."}, "notes": ["The electrons are smeared by 0.15 eV, which weakens any anomaly that comes from the Fermi surface.", "In a metal an imaginary mode can depend on the functional: in our test on a compound without moments, one of about 70i cm⁻¹ in r²SCAN was a real 75 in PBEsol.", "The k-points can move a metal's low modes far: in our tests a denser mesh raised one by half in one metal, and made a large imaginary one real in another.", "Wavevectors q are in the reciprocal axes of the conventional cell.", "The vibrations are calculated without spin–orbit coupling, which can shift them with such heavy atoms."], "caution": "Some of these results are doubtful; see the notes after them.", "structure": {"cell": {"a": 7.059, "b": 7.091, "c": 6.827}, "sites": [["Y", "2a", 0, 0, 0], ["Bi", "4l", 0, 0.5, 0.2553], ["Ta", "2d", 0, 0, 0.5], ["O", "4i", 0, 0.3151, 0], ["O", "4j", 0, 0.285, 0.5], ["O", "8o", 0.1837, 0, 0.2787]], "relaxed_in": "r²SCAN", "starting_structure": "a calculated one from the Alexandria database"}, "values": {"conductivity_W_per_m_K": null}, "ground_state": {"method": "r²SCAN", "program": "our DFT code", "energy_above_hull_meV_per_atom": 118, "magnetic_order": "none"}, "notes_on_the_results": {"notes": ["No conductivity was calculated, since the Boltzmann equation needs every phonon to be real.", "The imaginary modes weren't calculated again with more k-points, although too few can make one where the bands are steep.", "There are imaginary modes at 5 of the 6 wavevectors that were calculated. The lowest calculated mode is 476i cm⁻¹ at q = (1/2, 1/2, 0). It has 100% of its kinetic energy on O. O moves furthest. So the crystal, as calculated, would distort at 0 K.", "The remaining notes are on the crystal's structure and ground state.", "By the formula's charges, its Bi has a partly filled s shell, so in the real crystal those ions may split into two valences and open a gap. In our tests BaBiO₃, SrBiO₃ and BiO₂ were metals with one Bi site, but had gaps in lower forms with two."]}, "run_times": {"this_property": ["Our DFT code, r²SCAN single point (12 atoms, 432 k-points): 18 s on 4 vCPUs (AMD EPYC).", "Our DFT code, r²SCAN single point, 54 runs: from 13 s (12 atoms, 432 k-points) to 1.8 min (24 atoms, 6×6×6 k-mesh) on 16 vCPUs, summing to 37 min.", "phonopy, phonon spectrum and thermal properties from given force constants (12 atoms): 1 s on 4 vCPUs (AMD EPYC).", "phonopy, phonon density of states from given force constants (12 atoms): 1 s on 4 vCPUs (AMD EPYC).", "Together these used 9.9 vCPU-hours."]}}